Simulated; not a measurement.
{"formula": "C8H5ClO3", "space_group": "P2_1/c", "property": "refractive index and optical absorption", "method": {"name": "r²SCAN+rVV10 by independent particles, moved to HSE06's gap, without excitons, local fields, phonons or spin–orbit coupling", "program": "dft", "known_error": "In our tests on three crystals of molecules or rare-gas atoms the refractive index was 6 to 9% too high, partly because their relaxed cells are denser than the measured ones."}, "notes": ["Local fields, which are strong in a molecule or a molecular ion, would lower the index most along its bonds, and can halve the birefringence, though they hardly changed a carbonate's.", "The onsets rest on HSE06's gap, which is too narrow in such crystals, and leave out excitons, which lower a real edge and so take back much of that error, or reverse it. In our two tests, that gap lay 0.3 and 0.4 eV above the measured edge of absorption.", "Coordinates of k are in the reciprocal axes of the conventional cell.", "The remaining notes are on the crystal's structure and ground state.", "In a crystal of molecules, the gap in r²SCAN+rVV10 was typically 35 to 45% narrower than by G₀W₀ in our tests."], "values": {"refractive_index_at_long_wavelengths": 1.88, "electronic_permittivity": 3.54, "refractive_index_at_589_nm": 1.97, "refractive_index_at_589_nm_by_polarisation": {"along b": 1.79, "nearly perpendicular to the ab plane": 2.04, "at 4° from a": 2.08}, "birefringence_at_long_wavelengths": 0.261, "birefringence_at_589_nm": 0.292, "abbe_number": 11, "onset_of_direct_absorption_at_1_per_μm_eV": 3.26, "onset_above_band_gap_eV": 0.01, "onset_of_direct_absorption_at_10_per_μm_eV": 3.32, "direct_absorption_at_589_nm_per_μm": 0, "efficiency_of_an_ideal_solar_cell_0.5_μm_thick_by_direct_absorption_percent": 2.5}, "structure": {"cell": {"a": 7.425, "b": 3.757, "c": 25.222, "beta": 99.57}, "sites": [["C", "4e", 0.0264, 0.1033, 0.3754], ["C", "4e", 0.0409, 0.6987, 0.0781], ["C", "4e", 0.0842, 0.0954, 0.6646], ["C", "4e", 0.2085, 0.2193, 0.3675], ["C", "4e", 0.2153, 0.5994, 0.071], ["C", "4e", 0.2638, 0.188, 0.6577], ["C", "4e", 0.3272, 0.0925, 0.6104], ["C", "4e", 0.3796, 0.113, 0.1993], ["H", "4e", 0.0464, 0.1459, 0.952], ["H", "4e", 0.117, 0.1759, 0.232], ["H", "4e", 0.258, 0.1039, 0.3323], ["H", "4e", 0.4624, 0.1761, 0.6047], ["H", "4e", 0.5154, 0.0351, 0.1912], ["O", "4e", 0.0179, 0.1936, 0.7082], ["O", "4e", 0.3009, 0.0669, 0.8966], ["O", "4e", 0.3307, 0.0281, 0.242], ["Cl", "4e", 0.2948, 0.7274, 0.0132]], "relaxed_in": "r²SCAN+rVV10", "starting_structure": "a measured one from the Crystallography Open Database"}, "ground_state": {"method": "r²SCAN+rVV10", "program": "dft", "energy_above_hull_meV_per_atom": 283, "magnetic_order": "none"}, "notes_on_the_results": {"notes": ["Every transition is moved up by 0.81 eV, which makes the least direct gap 3.25 eV, as in HSE06. That is also its band gap.", "The transition across r²SCAN+rVV10's least direct gap, at the zone-boundary point k = (0.5, 0, 0), is weak: its Kane energy 2|p|²/m is 0.07 eV, as a mean over polarisations. That is summed over the 2 transitions within about 0.03 eV of the lowest. The first transition at that point whose mean Kane energy is 1 eV or more lies 1.55 eV higher. But absorption is strong just above that gap, so the transition across the least direct gap doesn't describe the edge.", "Some polarisation reaches 1 per μm at 3.25 eV, and at 3.44 eV all of them do, a spread of 0.19 eV. The first polarisation lies along b and the last at 14° from c, 90° apart.", "Up to 10 eV, the mean ε₂, smoothed by 0.1 eV, has 5 peaks, of which the lowest in energy and the most prominent are 3.1 at 3.5 eV, 4.3 at 4.8 eV, 5.6 at 5.5 eV and 1.7 at 7.4 eV.", "The remaining notes are on the crystal's structure and ground state.", "Its volume ends 8% smaller than in the measured structure from which it began. The calculation leaves out thermal and zero-point expansion."]}, "run_times": {"this_property": ["HSE06 single point with band energies (68 atoms, 18 k-points, bands at 8 k-points): 67 s on 32 vCPUs (Intel Xeon).", "r²SCAN+rVV10 single point with independent-particle optics (68 atoms, 28 k-points, 14-point k-mesh for the optics, 290 bands, k·p interpolation between the k-points): 67 s on 16 vCPUs (Intel Xeon).", "r²SCAN+rVV10 single point with independent-particle optics (68 atoms, 28 k-points, 1 k-point for the optics, 89 empty bands): 45 s on 16 vCPUs (Intel Xeon).", "Together these used 66 vCPU-minutes."]}}